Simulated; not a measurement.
{"formula": "ScFeCoSi2", "space_group": "I-4m2", "property": "Mössbauer parameters", "of": {"nucleus": "57Fe"}, "method": {"name": "r²SCAN", "program": "dft", "known_error": "In our tests its isomer shifts missed 37 measured ones by 0.07 mm/s on average, and its splittings were typically a quarter off, but far more in FeSi, FeP and FeSe and where d orbitals are nearly degenerate."}, "notes": ["The parameters are for atoms at rest. Velocities are for the γ ray of 14.41 keV. The splitting has the sign of eQVzz, for the excited level's tabulated quadrupole moment Q of +160 mb (Stone, IAEA, INDC(NDS)-0833, 2021).", "The isomer shift is against α-iron, at room temperature, from the density at the nucleus by a straight line that is fitted to the measured shifts of 37 sites.", "The remaining notes are on the crystal's structure and ground state.", "r²SCAN puts the magnetic metals Cr, Fe and Co too low in energy beside many of their compounds, so one that has been made can seem unstable, most of all where that element is among its competing phases."], "values": {"sites": {"Fe": {"isomer_shift_mm_per_s": 0.06, "quadrupole_splitting_mm_per_s": 0.07, "Vzz_1e21_V_per_m2": 0.42, "asymmetry": 0, "Vzz_axis": "along c"}}}, "structure": {"cell": {"a": 3.813, "c": 9.321}, "sites": [["Sc", "2a", 0, 0, 0], ["Fe", "2c", 0, 0.5, 0.25], ["Co", "2d", 0, 0.5, 0.75], ["Si", "4e", 0, 0, 0.3713]], "relaxed_in": "r²SCAN", "starting_structure": "a calculated one from the Alexandria database"}, "ground_state": {"method": "r²SCAN", "program": "dft", "energy_above_hull_meV_per_atom": 51, "magnetic_order": "none"}, "notes_on_the_results": {"notes": ["By Löwdin's projections, Fe's d orbitals hold 7.15 electrons, and dxy + dx²−y² − (dxz + dyz)/2 − dz² is −0.10, with z along the axis of Vzz. These counts move charge from anions to cations, so they compare only between sites with like neighbours, and to about 0.03 electron. A positive imbalance makes Vzz more positive, but uneven p orbitals, which aren't counted, often outweigh it."]}, "run_times": {"this_property": ["r²SCAN single point with electric field gradients, 2 runs (5 atoms): 28 s (3,087 k-points) and 37 s (6,561 k-points) on 4 vCPUs (AMD EPYC).", "r²SCAN single point (5 atoms, 1,600 k-points): 26 s on 4 vCPUs (AMD EPYC).", "Together these used 6.1 vCPU-minutes."]}}